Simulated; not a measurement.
{"formula": "Sc2NiPdSb2", "space_group": "Pm", "property": "relaxed structure and formation energy", "method": {"name": "r²SCAN", "program": "dft", "known_error": "On compounds other than oxides and halides in our tests, it missed measured formation enthalpies by 0.06 eV per atom and volumes by 1.6% on average. Its competing phases and elements may have used any of our builds. Put on one zero, their energies agreed within 0.13 meV per atom in nine of ten, but about one magnetic run in fifty ended in another state."}, "notes": ["A learned potential took the relaxation's first steps, and DFT finished it. No distortion of lower symmetry was looked for, except any that an order of spins or orbitals brings, so the crystal may be unstable against one.", "The values with spin–orbit coupling rest on a further run, with no atom moved. All the others leave it out.", "The hull is built from a list of measured and predicted phases of these elements, in the same method. Most of those were relaxed by a learned potential and then loosely by DFT, which in a few left the potential's cell as it was.", "In our tests the cohesive energies of 22 transition metals missed by 0.4 eV per atom on average, and a compound carries its elements' errors in proportion.", "A label such as Sc1 counts that element's sites, in the structure's order.", "Our list of phases has no other structure of this formula, so none was compared."], "caution": "Some of these results are doubtful; see the notes after them.", "values": {"formation_energy_eV_per_atom": -1.053, "energy_above_hull_meV_per_atom": 11, "cohesive_energy_eV_per_atom": 4.7, "band_gap_eV": 0.17, "gap_is_direct": false, "least_direct_gap_eV": 0.25, "density_g_per_cm3": 6.9, "volume_Å3_per_atom": 20.01, "magnetic_order": "none", "formation_energy_with_spin_orbit_eV_per_atom": -1.05, "band_gap_with_spin_orbit_eV": 0.13, "least_direct_gap_with_spin_orbit_eV": 0.22, "dimensions_of_bonding": 3, "is_polar": true, "nearest_neighbours_Å": {"Ni–Sb": 2.63, "Sc–Ni": 2.63, "Sc–Pd": 2.69, "Pd–Sb": 2.71}, "neighbours": {"Sc1": "4 Ni (1 at 2.65, 2 at 2.68 and 1 at 2.69 Å) and 6 Sb (1 at 3.03, 3 at 3.05 and 2 at 3.06 Å)", "Sc2, Sc5 and Sc8": "2 Ni at 2.65 to 2.67 Å, 2 Pd at 2.71 to 2.77 Å and 6 Sb at 3.00 to 3.27 Å", "Sc3, Sc4 and Sc6": "1 Ni at 2.63 to 2.66 Å, 3 Pd at 2.69 to 2.76 Å and 6 Sb at 3.05 to 3.24 Å", "Sc7": "3 Ni at 2.68 Å, 1 Pd at 2.70 Å and 6 Sb at 3.04 to 3.16 Å", "Ni1, Ni2, Ni3 and Ni4": "4 Sb at 2.63 to 2.67 Å and 4 Sc at 2.63 to 2.69 Å", "Pd1, Pd2, Pd3 and Pd4": "4 Sc at 2.69 to 2.77 Å and 4 Sb at 2.71 to 2.75 Å", "Sb1": "1 Ni at 2.65 Å, 3 Pd (2 at 2.72 and 1 at 2.73 Å) and 6 Sc (1 at 3.05, 2 at 3.07 and 3 at 3.20 Å)", "Sb2, Sb5 and Sb8": "3 Ni at 2.63 to 2.67 Å, 1 Pd at 2.74 to 2.75 Å and 6 Sc at 3.02 to 3.16 Å", "Sb3, Sb4 and Sb6": "2 Ni at 2.63 to 2.65 Å, 2 Pd at 2.73 to 2.74 Å and 6 Sc at 3.00 to 3.27 Å", "Sb7": "4 Pd (1 at 2.71, 2 at 2.72 and 1 at 2.73 Å) and 6 Sc at 3.14 to 3.17 Å"}, "lowest_mixture_of_other_formulas": [{"formula": "ScNiSb", "space_group": "F-43m", "share_of_atoms": 0.5, "formation_energy_eV_per_atom": -0.986, "structure_is_from": "the Materials Project"}, {"formula": "ScPdSb", "space_group": "F-43m", "share_of_atoms": 0.5, "formation_energy_eV_per_atom": -1.141, "structure_is_from": "the Materials Project"}], "energy_above_that_mixture_meV_per_atom": 11}, "structure": {"cell": {"a": 7.622, "b": 4.387, "c": 14.574, "beta": 99.81}, "sites": [["Sc", "1a", 0, 0, 0], ["Sc", "1a", 0.2441, 0, 0.751], ["Sc", "1a", 0.4924, 0, 0.502], ["Sc", "1a", 0.7467, 0, 0.2447], ["Sc", "1b", 0.0031, 0.5, 0.5034], ["Sc", "1b", 0.2461, 0.5, 0.2447], ["Sc", "1b", 0.5013, 0.5, 0.0024], ["Sc", "1b", 0.7577, 0.5, 0.7551], ["Ni", "1a", 0.1854, 0, 0.5652], ["Ni", "1a", 0.6874, 0, 0.0619], ["Ni", "1a", 0.9401, 0, 0.8156], ["Ni", "1b", 0.1864, 0.5, 0.0612], ["Pd", "1a", 0.4327, 0, 0.3095], ["Pd", "1b", 0.4369, 0.5, 0.8143], ["Pd", "1b", 0.6864, 0.5, 0.566], ["Pd", "1b", 0.9363, 0.5, 0.3103], ["Sb", "1a", 0.1238, 0, 0.3809], ["Sb", "1a", 0.3713, 0, 0.1183], ["Sb", "1a", 0.6349, 0, 0.879], ["Sb", "1a", 0.8832, 0, 0.631], ["Sb", "1b", 0.119, 0.5, 0.8784], ["Sb", "1b", 0.3644, 0.5, 0.6245], ["Sb", "1b", 0.6236, 0.5, 0.3756], ["Sb", "1b", 0.8731, 0.5, 0.1191]], "relaxed_in": "r²SCAN", "before_relaxation": {"source": "a calculated one from the Open Quantum Materials Database", "space_group": "Pm", "cell": {"a": 7.666, "b": 4.412, "c": 14.652, "beta": 99.8}, "sites": [["Sc", "1a", 0, 0, 0], ["Sc", "1a", 0.2442, 0, 0.7507], ["Sc", "1a", 0.4939, 0, 0.5019], ["Sc", "1a", 0.7479, 0, 0.2448], ["Sc", "1b", 0.0049, 0.5, 0.5033], ["Sc", "1b", 0.2473, 0.5, 0.2447], ["Sc", "1b", 0.5013, 0.5, 0.0026], ["Sc", "1b", 0.7579, 0.5, 0.755], ["Ni", "1a", 0.1869, 0, 0.565], ["Ni", "1a", 0.6876, 0, 0.062], ["Ni", "1a", 0.94, 0, 0.8154], ["Ni", "1b", 0.1865, 0.5, 0.0612], ["Pd", "1a", 0.4344, 0, 0.3098], ["Pd", "1b", 0.437, 0.5, 0.8143], ["Pd", "1b", 0.6878, 0.5, 0.5658], ["Pd", "1b", 0.9377, 0.5, 0.3106], ["Sb", "1a", 0.1252, 0, 0.3806], ["Sb", "1a", 0.3718, 0, 0.1185], ["Sb", "1a", 0.6346, 0, 0.8789], ["Sb", "1a", 0.8838, 0, 0.6306], ["Sb", "1b", 0.1193, 0.5, 0.8783], ["Sb", "1b", 0.3662, 0.5, 0.6245], ["Sb", "1b", 0.6251, 0.5, 0.3756], ["Sb", "1b", 0.8736, 0.5, 0.1193]]}}, "notes_on_the_results": {"notes": ["With a gap as narrow as this crystal's, r²SCAN can put the wrong valley lowest, as it does in Ge.", "The formation energy is relative to hcp Sc (ferromagnetic in r²SCAN, unlike the real metal; the moments lower that metal by about 40 meV per Sc atom), ferromagnetic fcc Ni, fcc Pd (ferromagnetic in r²SCAN, unlike the real metal; the moments lower that metal by about 10 meV per Pd atom) and rhombohedral Sb.", "No moments survive from a start with parallel spins.", "The band gap is indirect, from Γ to the zone-boundary point k = (0.5, 0.5, −0.5). The least direct gap lies at Γ. Here k is in the reciprocal axes of the conventional cell.", "Spin–orbit coupling changes the gap by at most a third, and on average narrows the direct gaps by under a third of the least one, so the bands are taken not to be inverted by it. Its band edges weren't searched for again with spin–orbit coupling, so its gap with that may be too wide.", "Without spin–orbit coupling, a narrow gap in r²SCAN of a compound of Sb, Te, Hg or Tl can be too wide as well as too narrow."]}, "run_times": {"relaxation_and_ground_state": ["The learned potential PET-OMat, first guess at the structure, which DFT may not use (24 atoms): 8 s on 4 vCPUs (Intel Xeon).", "r²SCAN single point, 4 runs (24 atoms): from 24 s (24 k-points, spin-polarised) to 62 s (96 k-points) on 16 vCPUs, summing to 2.5 min.", "r²SCAN single point, 2 runs (24 atoms, 30 k-points): 33 s (light settings) and 35 s on 4 vCPUs (AMD EPYC).", "r²SCAN relaxation (24 atoms, 40 k-points, 4 steps): 68 s on 16 vCPUs (Intel Xeon).", "r²SCAN single point with band energies, 3 runs (24 atoms, 60 k-points): from 26 s (bands at 5 k-points) to 64 s (bands at 92 k-points) on 16 vCPUs (AMD EPYC), summing to 2.0 min.", "r²SCAN+SOC single point with band energies (24 atoms, 30 k-points, bands at 13 k-points): 70 s on 16 vCPUs (AMD EPYC).", "Together these used 1.9 vCPU-hours."]}}